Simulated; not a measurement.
{"formula": "Ag5O2(PO4)2", "space_group": "P-1", "property": "Bader charges", "method": {"name": "r²SCAN, with Bader's analysis of the density", "program": "our DFT code", "known_error": "In our tests on over 100 crystals, our DFT code's and VASP's mean charges of an element differed by 0.01 e in the median, and by about 0.3 e at most, in perchlorates, where our DFT code's match a calculation with all the electrons."}, "notes": ["Sites are numbered by element in the order of the structure's list, and are given only where an element's atoms differ by 0.05 e or more.", "A Bader charge is not an oxidation state: in a salt it's usually smaller, and in an alloy it also counts how the atoms share the space.", "Our own script averages the atoms' charges, and gives any maximum of the density on a bond between two like atoms of a non-metal or metalloid to those atoms.", "The remaining notes are on the crystal's structure and ground state.", "r²SCAN can choose the wrong magnetic order, or give one to a crystal that really has none."], "caution": "The crystal's structure or ground state is in some doubt; see the notes after the results.", "values": {"mean_charges_e": {"Ag": 1.02, "P": 3.84, "O": -1.28}, "charges_of_unlike_sites_e": {"Ag1": 0.69, "Ag2": 1.13, "Ag3": 1.08, "O1": -0.81, "O2": -1.39, "O3": -1.41, "O4": -1.38, "O5": -1.41}, "mean_basin_volumes_Å3": {"Ag": 16.5, "P": 2.9, "O": 14.1}}, "structure": {"cell": {"a": 5.294, "b": 5.854, "c": 7.965, "alpha": 98.49, "beta": 92.67, "gamma": 109.11}, "sites": [["Ag", "1a", 0, 0, 0], ["Ag", "2i", 0.0999, 0.2851, 0.6131], ["Ag", "2i", 0.3076, 0.6727, 0.0314], ["P", "2i", 0.4573, 0.1573, 0.2974], ["O", "2i", 0.0353, 0.4168, 0.8522], ["O", "2i", 0.1936, 0.0769, 0.3848], ["O", "2i", 0.323, 0.6469, 0.5797], ["O", "2i", 0.3858, 0.2602, 0.1359], ["O", "2i", 0.4525, 0.0636, 0.7651]], "relaxed_in": "r²SCAN", "starting_structure": "a calculated one from the Open Quantum Materials Database"}, "ground_state": {"method": "r²SCAN", "program": "our DFT code", "energy_above_hull_meV_per_atom": 42, "magnetic_order": "antiferromagnetic"}, "notes_on_the_results": {"notes": ["The remaining notes are on the crystal's structure and ground state.", "In r²SCAN, a gap as narrow as this crystal's is often half the real one, or less."]}, "run_times": {"this_property": ["Our DFT code, r²SCAN single point with Bader charges (34 atoms, 210 k-points, spin-polarised): 5.7 min on 16 vCPUs (AMD EPYC)."]}}